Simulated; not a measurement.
{"formula": "Ca2Ac3NpN6", "space_group": "P-1", "property": "band gap", "method": {"name": "HSE06, without phonons or spin–orbit coupling", "program": "dft", "known_error": "We have no test on such magnets, and in our tests on four magnetic dioxides of actinides HSE06 missed the measured gap by 0.3 eV on average."}, "notes": ["Spin–orbit coupling, which is left out, splits the 5f bands of neptunium, and may change this gap markedly.", "HSE06 with spin–orbit coupling isn't set up here for magnets.", "Coordinates of k are in the reciprocal axes of the conventional cell.", "The remaining notes are on the crystal's structure and ground state.", "A partly filled 5f shell has several states in r²SCAN, and a calculation can end in one that is up to 0.1 eV per atom above the lowest, with another gap and another ranking of the magnetic orders. An order of the 5f electrons can distort a crystal far more here than it really does: in our tests it strained a cubic one by 3.5%.", "The ground state's moments on neptunium are the spins alone, without the orbital moments that spin–orbit coupling brings. The real moments on neptunium, and their order, may be quite different, or they may vanish.", "r²SCAN puts the filled 5f levels of neptunium too high and the empty ones too low, so the real gap may be much wider than r²SCAN's.", "r²SCAN can choose the wrong magnetic order, or give one to a crystal that really has none."], "caution": "The crystal's structure or ground state is in some doubt; see the notes after the results.", "structure": {"cell": {"a": 6.323, "b": 6.427, "c": 6.446, "alpha": 70.62, "beta": 60.75, "gamma": 80.3}, "sites": [["Ca", "2i", 0.3292, 0.4978, 0.8437], ["Ac", "1a", 0, 0, 0], ["Ac", "2i", 0.3363, 0.9994, 0.3323], ["Np", "1g", 0, 0.5, 0.5], ["N", "2i", 0.0035, 0.2483, 0.2686], ["N", "2i", 0.2682, 0.305, 0.5704], ["N", "2i", 0.3183, 0.7452, 0.1099]], "relaxed_in": "r²SCAN", "starting_structure": "a calculated one from the Alexandria database"}, "values": {"band_gap_eV": 1.12, "gap_type": "direct", "valence_top_at": "zone-boundary point k = (0, 0.5, 0.5)", "conduction_bottom_at": "zone-boundary point k = (0, 0.5, 0.5)", "least_direct_gap_eV": 1.12, "band_gap_with_spin_orbit_eV": null}, "ground_state": {"method": "r²SCAN", "program": "dft", "energy_above_hull_meV_per_atom": 80, "band_gap_eV": 0.08, "band_gap_with_spin_orbit_eV": 0.0, "magnetic_order": "ferromagnetic", "kind_of_order_is_decided_in_this_method": false}, "notes_on_the_results": {"notes": ["Both edges belong to the majority spin.", "The remaining notes are on the crystal's structure and ground state.", "The crystal's relaxation began in space group C2/m with 12 atoms in the primitive cell, and didn't keep that symmetry.", "The magnetic order is undecided, since the lowest states are too close to rank with confidence."]}, "run_times": {"this_property": ["HSE06 single point with band energies, 2 runs (12 atoms, 48 k-points, bands at 5 k-points, spin-polarised): 5.2 to 6.0 min each on 32 vCPUs (AMD EPYC).", "PBEsol+U single point, 2 runs (12 atoms, 18 k-points, spin-polarised): 7 to 30 s each on 4 vCPUs (AMD EPYC).", "PBEsol+U search for the lowest filling of the orbitals (12 atoms, 18 k-points, spin-polarised, light settings): 59 s on 4 vCPUs (AMD EPYC).", "Together these used 6.1 vCPU-hours."]}}